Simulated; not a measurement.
{"formula": "Ba8P5", "space_group": "C2/m", "property": "plasma frequency and Fermi velocity", "method": {"name": "r²SCAN+rVV10", "program": "The DFT code and BoltzTraP2 26.3.1", "known_error": "In our tests on 28 metals, its plasma frequencies missed the measured ones by 13% in the median and were mostly too high, most of all in the magnets Fe and FeSn, at 1.7 and 2.6 times the measured."}, "notes": ["BoltzTraP2 interpolated the bands from 784 irreducible k-points. The sums over the Fermi surface are at 300 K, without spin–orbit coupling. The plasma frequency is Drude's, unscreened. All electrons are taken to have one mean free path λ, which isn't calculated. Correlations that make electrons heavier are left out.", "These are the figures of the magnetic order that is given, and can change much with that order."], "caution": "Some of these results are doubtful; see the notes after them.", "structure": {"cell": {"a": 15.108, "b": 9.333, "c": 10.715, "beta": 131.1}, "sites": [["Ba", "4i", 0.004, 0, 0.6996], ["Ba", "4i", 0.4637, 0, 0.6657], ["Ba", "8j", 0.2224, 0.2186, 0.1684], ["P", "2a", 0, 0, 0], ["P", "4h", 0, 0.2631, 0.5], ["P", "4i", 0.2856, 0, -0.0006]], "relaxed_in": "r²SCAN+rVV10", "starting_structure": "a calculated one from the Alexandria database"}, "values": {"plasma_frequency_eV": 0.62, "rms_fermi_velocity_1e5_m_per_s": 1.79, "resistivity_times_mean_free_path_1e-16_ohm_m2": 256, "lowest_plasma_frequency_eV": 0.45, "highest_plasma_frequency_eV": 0.79, "resistivity_times_mean_free_path_along_best_axis_1e-16_ohm_m2": 157, "resistivity_times_mean_free_path_along_worst_axis_1e-16_ohm_m2": 500, "spin_polarisation_of_current_percent": 49}, "ground_state": {"method": "r²SCAN+rVV10", "program": "dft", "energy_above_hull_meV_per_atom": 98, "magnetic_order": "ferromagnetic", "kind_of_order_is_decided_in_this_method": false}, "notes_on_the_results": {"notes": ["The plasma frequency is 0.79 eV along b, 0.58 at 14° from a and 0.45 at 14° from the normal to the ab plane, with a root mean square of 0.62.", "The resistivity times λ is 157 × 10⁻¹⁶ Ω m² along b, 300 at 3° from a and 500 at 3° from the normal to the ab plane, with a harmonic mean of 256.", "The mean plasma frequency is 0.54 eV for the majority spin and 0.31 eV for the minority spin, which add in squares. In these sums the two spins have 0.19 and 0.02 states per eV and atom, with root-mean-square velocities of 1.61 and 3.24 × 10⁵ m/s. With one relaxation time, the current's spin polarisation is 49%, in favour of the majority spin.", "In this method it has few carriers, whose number rests on a slight overlap of the bands, so these figures are only rough.", "The remaining notes are on the crystal's structure and ground state.", "The magnetic order is undecided, since a rougher run with opposed spins, which are slight within the atomic spheres, ended near or below parallel spins and wasn't followed up. DFT often gives a metal weak moments that the real one lacks, so this one's may not be real."]}, "run_times": {"this_property": ["r²SCAN+rVV10 single point with band energies, 7 runs (13 atoms, 180 k-points, spin-polarised): from 33 s (bands at 40 k-points) to 1.9 min (bands at 784 k-points) on 16 vCPUs (AMD EPYC), summing to 8.0 min.", "BoltzTraP2, band interpolation and Boltzmann transport, 4 runs (13 atoms, 3 bands): from 2 s (106 irreducible k-points) to 5 s (784 irreducible k-points) on 4 vCPUs (AMD EPYC), summing to 15 s.", "Together these used 2.1 vCPU-hours."]}}